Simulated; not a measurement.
{"property": "capture of carriers at a defect's level", "host": "Hf₀.₅Zr₀.₅O₂ in hafnia's polar orthorhombic form, with Hf and Zr in alternate (001) planes", "formula": "HfZrO4", "space_group": "Pc", "defect": "Ga on a site of Hf next to Ti on a site of Hf", "symbol": "Ga_Hf–Ti_Hf", "level": "(+1/0)", "series": ["Capture at the levels of Ga_Hf–Ti_Hf in Hf₀.₅Zr₀.₅O₂ in hafnia's polar orthorhombic form, with Hf and Zr in alternate (001) planes", "Capture at the (+1/0) level of Ga_Hf in Hf₀.₅Zr₀.₅O₂ in hafnia's polar orthorhombic form, with Hf and Zr in alternate (001) planes, alone and with a neighbouring defect", "Capture at the (+1/0) level of Ti_Hf in Hf₀.₅Zr₀.₅O₂ in hafnia's polar orthorhombic form, with Hf and Zr in alternate (001) planes, alone and with a neighbouring defect"], "method": "Every value is calculated by DFT, and not measured, in our plane-wave PAW DFT code. Each is under its method's name: the screened hybrid HSE06; DD-r²SCAN, which is r²SCAN with a share of 1/ε∞ = 0.205 of unscreened exact exchange; the middle-range hybrid HISS; or plain r²SCAN, whose gap is too narrow. The cell has 144 sites, on r²SCAN's lattice, with one mean-value k-point and smooth cutoffs centred on 510 eV (HSE06 and HISS) and 540 eV (DD-r²SCAN and r²SCAN). Each charge's start came from a search of many sites, shapes and spins in r²SCAN and HSE06, on an earlier build. HSE06 relaxed those starts. To find two states that a downhill path joins, one charge's structure is then given the other charge and relaxed. Each method relaxed both states at those spins, and followed each along the line through the minima, with closed shells kept unpolarised. Lower electronic states were searched for at both minima's structures, and not at the other points. The points take a looser SCF tolerance than the default, which moved a test's energy by under 0.2 meV. Where the carrier leaves its orbital on the defect, the difference of the two curves is extended as a straight line. Levels have Kumagai and Oba's correction (Phys. Rev. B 89, 195205), and count from that method's own band edges. The ions beyond the cell are added, as a second vibration that a point charge displaces, to the relaxation energies, Huang–Rhys factors, light, barriers and cross-sections. Cross-sections follow Alkauskas, Yan and Van de Walle (Phys. Rev. B 90, 075202), on each method's anharmonic curves. All take HSE06's electron–phonon coupling with the bands within 26 meV of the edge, uncorrected for the cell's charge, and a point charge's Sommerfeld factor at HSE06's harmonic mean mass. That analysis is by our own code. There is no spin–orbit coupling, dispersion term, vibrational entropy or narrowing of the gap by vibrations.", "lab_check": {"result": "This kind missed most of the marks that were set before it was compared with measurements. Only its levels passed. The figures are HSE06's, mostly for Si, Ge and GaN, and no gate oxide or silicon nitride was checked.", "levels": "Passed in HSE06 and DD-r²SCAN, and missed in the other two. 55 of 57 were found, and missed by 0.13 eV on average (10% of the gap), and by up to 0.67. DD-r²SCAN's missed by 0.13, HISS's by 0.18 and r²SCAN's by 0.28. Differences within a host missed by 0.14 eV, which is 90% of their mean size, though those over 0.2 eV had the right sign in 93% of pairs. The only three in oxides (Ga₂O₃ and ZnO) were all about 0.4 eV too shallow (34 to 71% of their depth). HSE06's gaps of GaN and AlN are 8% too narrow, and the other hybrids' 5 to 16% too wide. Oxides' gaps may be further off.", "relaxation_energies": "Missed. 20 were too large by 0.17 eV on average (53% of the measured mean), as an offset and not a factor, and the other hybrids' were larger still. In GaN about 0.07 eV of that comes from how the measured ones are defined. Changes within a host were good to 28%, and those over 0.1 eV had the right sign in 96% of pairs. Ten phonon energies were 37% too low, largely as they leave out the ions beyond the cell.", "light": "Missed. All 16 energies were too low, by 0.45 eV on average (17%; DD-r²SCAN's missed by 12% and HISS's by 11%) and by up to 1.3 in ZnO, though changes over 0.2 eV within a host all had the right sign. Ten widths in GaN were within 11% on average, but their order was unreliable.", "cross_sections": "Missed badly. 30 of 44 got a value. The 16 that release under three times their relaxation energy were off by a median factor of 10, and by up to 10⁵. The other 14 were off by a median factor of about 6,000, and by up to 10¹⁰ or more, nearly all too low, as were all 7 at attractive centres.", "barriers": "Missed. The cross-sections' own had a value for only 11, which missed by 0.02 eV on average, or as much as their size. Of the 16 classical barriers on the curves, 8 were under 0.1 eV, and the rest were 0.12 to 2.3 eV. So a high barrier or a small cross-section here doesn't show that the real capture is slow."}, "known_error": "A random sample, of 69 levels of 25 defects, was repeated in HSE06 in a cell about twice as large, at one k-point. In gaps over 2 eV the levels moved by 0.3% of the gap on average, the relaxation energies by 1.5% of their mean and the barriers by 5% of theirs. In narrower gaps those were 1.3%, 7% and 27%, the last mostly in a few cases. Cross-sections typically moved under twofold, but at worst by over 10⁵ (in Ge). By the later, fuller set of those repeats, about one in nine distances between the minima, and one in seven Huang–Rhys factors, moved by 10% or more. Searching 26 crossings in all coordinates changed their barriers by about 20% of their mean, and lowered 5 by over 0.1 eV. In a small cell, VASP's HSE06 repeated 172 sums of the two relaxation energies to 0.3% of their mean in the wider gaps, and to 0.5% in the narrower. In one more it ended in another electronic state, and was 55% higher. A barrier that rests on an extended curve is rough. Searching 61 defects again, with three times the random moves, found a lower state at 7 of their 183 stable charges (4%).", "definitions": "Q is the mass-weighted distance along the straight line from the higher charge's minimum (x = 0) to the lower's (x = 1). A charge's relaxation energy is its energy at the other's structure above its own minimum. Its phonon energy is from the cell's curvature along Q about that minimum, and its Huang–Rhys factor counts the phonons in its relaxation. A barrier on the curves is the least classical energy at which the two states meet, with the carrier at its band's edge. Tunnelling or a crossing off the line can make a real activation energy far lower, and a repulsive centre's field adds to it. Marcus's is (released − λ)²/4λ, for the mean relaxation energy λ, where the two are within twofold. A capture is inverted if it releases more than the final charge's relaxation energy. Light's energies are vertical ones, between the level and that band's edge. They're given where they lie in the gap and both charges keep the carrier on the defect, and don't show that it glows. A width is at half height, for a Gaussian. It takes one vibration along the line for all those in the cell, and so is narrower than they would give wherever soft and stiff ones both take part. A cross-section is for direct capture by many phonons alone, into one final structure, and is the coefficient over √(3kT/m), with the density-of-states mass. It leaves out capture through excited or hydrogen-like states, other vibrations, Auger capture and light, so a real one can be far larger. The carrier is taken to be in its band, though many oxides trap holes by themselves. A host's atom between the sites, with an empty site beside it, has sometimes just swung aside by about 1 Å, with its bonds whole. A small v is a vacancy.", "notes_with_values_in_HSE06_unless_they_name_another_method": ["In this host HSE06 traps a hole with no defect, about 0.35 eV from its band's edge. So a defect binds one only by as much as its level is deeper than that.", "Some of these results are doubtful; see the notes after them."], "band_gap_eV": {"HSE06": 5.62, "DD-r²SCAN": 6.33, "HISS": 6.49, "r²SCAN": 4.47}, "level_above_valence_band_eV": {"HSE06": 0.64, "DD-r²SCAN": 1.07, "HISS": 1.2, "r²SCAN": -0.05}, "distance_between_the_minima_u½Å": {"HSE06": 3.46, "DD-r²SCAN": 3.56, "HISS": 3.71, "r²SCAN": 2.88}, "longest_move_of_an_atom_Å": {"HSE06": 0.27, "DD-r²SCAN": 0.27, "HISS": 0.3, "r²SCAN": 0.21}, "part_of_each_relaxation_energy_from_ions_beyond_the_cell_eV": 0.29, "states": [{"charge": 1, "net_spin_μB": 2, "structure_in_HSE06": "One Ga lies 0.30 Å from a 7-fold site of Hf, with 5 O at 1.89 to 2.06 Å. One Ti lies on a 7-fold site of Hf, with 7 O at 1.85 to 2.37 Å. Those two atoms are 4.02 Å apart.", "relaxation_is_a_rough_one_from_an_extended_curve_in": "HSE06, DD-r²SCAN and r²SCAN", "relaxation_energy_eV": {"HSE06": 1.18, "DD-r²SCAN": 1.32, "HISS": 1.47, "r²SCAN": 0.82}, "phonon_energy_meV": {"HSE06": 27, "DD-r²SCAN": 27, "HISS": 28, "r²SCAN": 24}, "Huang_Rhys_factor": {"HSE06": 37.0, "DD-r²SCAN": 41.0, "HISS": 46.0, "r²SCAN": 26.0}}, {"charge": 0, "net_spin_μB": 1, "structure_in_HSE06": "One Ga lies on a 7-fold site of Hf, with 5 O at 1.89 to 2.36 Å. One Ti lies on a 7-fold site of Hf, with 7 O at 1.85 to 2.38 Å. Those two atoms are 3.98 Å apart.", "relaxation_energy_eV": {"HSE06": 1.32, "DD-r²SCAN": 1.38, "HISS": 1.49, "r²SCAN": 0.98}, "phonon_energy_meV": {"HSE06": 29, "DD-r²SCAN": 29, "HISS": 29, "r²SCAN": 29}, "Huang_Rhys_factor": {"HSE06": 39.0, "DD-r²SCAN": 41.0, "HISS": 44.0, "r²SCAN": 27.0}}], "electron_capture": {"reaction": "Ga_Hf–Ti_Hf(+1) + e⁻ → Ga_Hf–Ti_Hf(0)", "centre": "attractive", "energy_released_eV": {"HSE06": 4.98, "DD-r²SCAN": 5.26, "HISS": 5.3, "r²SCAN": 4.52}, "barrier_rests_on_an_extended_curve_in": "HSE06, DD-r²SCAN, HISS and r²SCAN", "barrier_on_the_curves_eV": {"HSE06": "over 2.5", "DD-r²SCAN": "over 2.5", "HISS": "over 2.5", "r²SCAN": "over 2.5"}, "Marcus's_barrier_eV": {"HSE06": "over 2.5", "DD-r²SCAN": "over 2.5", "HISS": 2.45, "r²SCAN": "over 2.5"}, "emitted_light_eV": {"HSE06": 3.66, "DD-r²SCAN": 3.88, "HISS": 3.81, "r²SCAN": 3.54}, "its_width_at_0_K_eV": {"HSE06": 0.51, "DD-r²SCAN": 0.52, "HISS": 0.53, "r²SCAN": 0.47}, "doubts_on_the_cross_section": "In HSE06 the capture releases over three times its relaxation energy, where one vibration gives far too little, and other routes usually take over. An attractive centre often captures much faster through its hydrogen-like states.", "direct_multiphonon_cross_section_at_300_K_cm²": {"HSE06": "under 1e-24", "DD-r²SCAN": "under 1e-24", "HISS": "under 1e-24", "r²SCAN": "under 1e-24"}, "in_HSE06": {"coupling_eV_per_u½Å": 0.0082, "coupling_taken_at": "Ga_Hf–Ti_Hf(+1)", "Sommerfeld_factor_at_300_K": 9.2}}, "hole_capture": {"reaction": "Ga_Hf–Ti_Hf(0) + h⁺ → Ga_Hf–Ti_Hf(+1)", "centre": "neutral", "energy_released_eV": {"HSE06": 0.64, "DD-r²SCAN": 1.07, "HISS": 1.2, "r²SCAN": -0.05}, "barrier_rests_on_an_extended_curve_in": "HSE06, DD-r²SCAN and r²SCAN", "barrier_on_the_curves_eV": {"HSE06": 0.08, "DD-r²SCAN": 0.01, "HISS": 0.02}, "Marcus's_barrier_eV": {"HSE06": 0.08, "DD-r²SCAN": 0.01, "HISS": 0.01, "r²SCAN": 0.25}, "absorbed_light_that_frees_the_carrier_eV": {"HSE06": 1.96, "DD-r²SCAN": 2.45, "HISS": 2.69, "r²SCAN": 0.93}, "direct_multiphonon_cross_section_at_300_K_cm²": {"HSE06": 6.3e-16, "DD-r²SCAN": 6e-15, "HISS": 5.7e-15, "r²SCAN": 3.1e-19}, "its_range_among_the_hybrids_in_decades": 1.0, "in_HSE06": {"coupling_eV_per_u½Å": 0.016, "coupling_taken_at": "Ga_Hf–Ti_Hf(+1)", "Sommerfeld_factor_at_300_K": 1.0, "coefficient_at_300_K_cm³_per_s": 4.7e-09, "cross_section_cm²": {"150 K": 3.6e-16, "450 K": 8.4e-16}, "its_activation_energy_near_300_K_eV": 0.02}}, "agreement_between_methods": {"the_level_lies": {"in the gap's lower half": "HSE06, DD-r²SCAN and HISS", "outside the gap": "r²SCAN"}, "the_lower_barrier_on_the_curves_is": {"the hole's": "HSE06, DD-r²SCAN, HISS and r²SCAN"}, "the_electron's_capture_is": {"inverted": "HSE06, DD-r²SCAN, HISS and r²SCAN"}, "the_hole's_capture_is": {"not inverted": "HSE06, DD-r²SCAN, HISS and r²SCAN"}, "range_of_λ_among_the_hybrids_as_percent_of_its_mean": 17}, "atoms_in_HSE06": {"orbital_that_takes_the_carrier": "By Löwdin's projections at x = 0.5 and one k-point, which can make like atoms differ, it has 71% on O7 (mostly p), and 3% on the half of the atoms that is furthest from the defect.", "bonds_and_near_distances_that_change_most_Å_from_+1_to_0": ["O9–Ga1 2.061 → 2.363", "O7–Hf1 2.452 → 2.215", "Zr1–O7 2.364 → 2.151", "O14–Zr1 2.194 → 2.315", "O7–Ga1 2.006 → 1.895", "Hf1–O15 2.049 → 2.125"], "columns": "atom | place at x = 0, in Å from the defect's middle | move to x = 1, in Å | moments at x = 0 and 1, in μB | Bader charges likewise", "nearest_atoms": ["Ga1 | -1.33 -1.50 0.06 | -0.14 0.20 -0.11 | 0.01 0.00 | 2.03 2.02", "Ti1 | 1.33 1.50 -0.06 | 0.01 0.01 0.01 | -0.02 -0.02 | 2.43 2.43", "O1 | 0.82 -0.02 -0.98 | 0.00 0.03 -0.02 | 0.48 0.49 | -0.97 -0.96", "O2 | -2.71 -2.35 1.04 | 0.00 0.04 -0.04 | 0.00 0.00 | -1.36 -1.37", "O3 | -0.01 2.35 1.03 | 0.00 0.00 0.00 | 0.00 0.00 | -1.33 -1.33", "O4 | -0.81 -0.33 1.51 | 0.00 -0.02 0.02 | 0.03 0.00 | -1.34 -1.35", "O5 | -0.38 -2.44 -1.34 | -0.06 0.07 0.01 | 0.00 0.01 | -1.37 -1.37", "O6 | 2.25 2.67 -1.39 | 0.01 0.01 0.00 | 0.00 0.00 | -1.34 -1.35", "O7 | -2.11 0.09 -0.87 | -0.07 0.14 -0.03 | 0.84 0.01 | -0.80 -1.36", "O8 | 1.79 0.41 1.57 | 0.00 0.00 -0.01 | 0.00 0.00 | -1.32 -1.32", "O9 | -0.08 -2.73 1.15 | 0.02 -0.03 0.02 | 0.00 0.00 | -1.37 -1.36", "O10 | 2.55 2.72 1.08 | 0.00 0.00 0.01 | 0.00 0.00 | -1.35 -1.35", "O11 | 2.96 0.33 -0.88 | 0.00 0.00 -0.01 | 0.46 0.44 | -1.07 -1.08", "O12 | -0.38 2.36 -1.45 | 0.02 0.06 -0.01 | 0.03 0.01 | -1.35 -1.35", "O13 | -4.83 -0.31 -0.91 | -0.07 -0.01 0.01 | 0.03 0.00 | -1.36 -1.38", "Hf1 | -4.06 1.37 -0.11 | 0.09 -0.06 -0.04 | 0.00 0.00 | 2.77 2.78", "Zr1 | -1.64 1.39 -2.79 | -0.03 -0.07 0.11 | 0.00 0.00 | 2.73 2.74", "O14 | -0.09 2.36 -4.00 | 0.01 0.00 0.01 | 0.00 0.00 | -1.38 -1.39", "O15 | -5.36 2.38 1.11 | 0.03 -0.02 -0.02 | 0.00 0.00 | -1.38 -1.39"]}, "curves_in_HSE06": {"columns": "x | Q in u½Å | the cell's energy in eV above its own minimum, of Ga_Hf–Ti_Hf(+1) | of Ga_Hf–Ti_Hf(0). Brackets mark a point that the curve leaves out, as one charge's electrons are changing their state there or before it, and a dash one that wasn't obtained.", "points": ["-1.41 | -4.89 | 2.655 | –", "-1.09 | -3.76 | 1.438 | –", "-0.74 | -2.57 | 0.624 | –", "-0.38 | -1.31 | 0.153 | (1.750)", "0.00 | 0.00 | 0.000 | 1.037", "0.25 | 0.86 | 0.062 | 0.609", "0.50 | 1.73 | 0.240 | 0.282", "0.75 | 2.59 | 0.515 | 0.074", "1.00 | 3.46 | (0.732) | 0.000", "1.35 | 4.66 | (0.874) | 0.160", "1.67 | 5.77 | (1.314) | 0.623", "1.98 | 6.84 | (2.091) | 1.425", "2.29 | 7.91 | (3.268) | 2.629"]}, "host_crystal": {"primitive_cell_Å": ["0.0000 5.0511 0.0000", "-0.0077 0.0000 5.0781", "5.2654 0.0000 -0.0080"], "supercell_matrix": [[-2, 1, -1], [1, -2, -1], [-1, -2, 1]], "nearest_image_Å": 12.5, "means_over_directions_in_r²SCAN": {"optical_permittivity": 4.88, "static_permittivity": 23.6, "mean_longitudinal_optical_phonon_meV": 83}, "masses_of_one_band_and_valley_in_HSE06": {"electron": {"density_of_states": 1.8, "harmonic_mean": 1.8}, "hole": {"density_of_states": 2.5, "harmonic_mean": 1.7}}}, "notes_on_the_results": {"notes_with_values_in_HSE06_unless_they_name_another_method": ["The search for starts, in HSE06 or r²SCAN, met a state well under its own lowest Ga_Hf–Ti_Hf(+1), at this charge or another, in which the host had rearranged further or another defect had formed. That state wasn't taken as a start.", "The search for starts, in HSE06 or r²SCAN, met a state well under its own lowest Ga_Hf–Ti_Hf(0), at this charge or another, in which the host had rearranged further or another defect had formed. That state wasn't taken as a start.", "In r²SCAN the level lies outside the gap, so one of the two charges would give up its carrier to a band.", "With no defect, this host traps two holes in HSE06 as an O–O bond, and this level is little deeper than that, if at all. "]}, "run_times": ["HSE06 relaxation and search for lower electronic states in our DFT code, 3 runs (144 atoms): 33 to 46 s each on one H100.", "HSE06 in our DFT code: both charges' relaxations, the points of both curves, and the searches for lower electronic states (144 atoms): 313 s on one H100.", "HSE06 relaxation of the perfect supercell, and band edges in the primitive cell, in our DFT code (144 atoms): 24 s on one H200.", "HSE06 electron–phonon couplings with the band edges in our DFT code (144 atoms): 111 s on one H100.", "DD-r²SCAN in our DFT code: both charges' relaxations, the points of both curves, and the searches for lower electronic states (144 atoms): 364 s on one H100.", "DD-r²SCAN relaxation of the perfect supercell, and band edges in the primitive cell, in our DFT code (144 atoms): 24 s on one H200.", "HISS in our DFT code: both charges' relaxations, the points of both curves, and the searches for lower electronic states (144 atoms): 368 s on one H100.", "HISS relaxation of the perfect supercell, and band edges in the primitive cell, in our DFT code (144 atoms): 34 s on one H200.", "r²SCAN in our DFT code: both charges' relaxations, the points of both curves, and the searches for lower electronic states (144 atoms): 1,709 s on 32 vCPUs (AMD EPYC 9755).", "r²SCAN relaxation of the perfect supercell, and band edges in the primitive cell, in our DFT code (144 atoms): 17 s on 32 vCPUs (AMD EPYC)."]}